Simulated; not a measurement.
{"formula": "(SCl3)(ICl4)", "space_group": "P2_1/c", "property": "electric field gradients and quadrupole couplings", "method": {"name": "r²SCAN+rVV10", "program": "dft", "known_error": "In our tests on 74 crystals, 83 quadrupole couplings of various elements lay typically 10% from the measured ones, and within 25% four times in five, though small ones can be far off."}, "notes": ["The gradients are for atoms at rest. Vzz is the tensor's principal value of largest size. A coupling is the size of eQVzz/h, for the isotope's tabulated quadrupole moment Q (Stone, IAEA, INDC(NDS)-0833, 2021). A site's number counts its element's sites in the structure's order.", "Spin–orbit coupling is left out, which can move the gradients at and beside I. In our tests it moved some heavy elements' by next to nothing, and Bi's in Bi₂Se₃ by over half.", "The remaining notes are on the crystal's structure and ground state.", "In a crystal of molecules, the gap in r²SCAN+rVV10 was typically 35 to 45% narrower than by G₀W₀ in our tests."], "structure": {"cell": {"a": 10.389, "b": 12.384, "c": 8.105, "beta": 109.14}, "sites": [["S", "4e", 0.1402, 0.0847, 0.2453], ["I", "4e", 0.2709, 0.596, 0.343], ["Cl", "4e", 0.0996, 0.1059, 0.4704], ["Cl", "4e", 0.1079, 0.0608, 0.8633], ["Cl", "4e", 0.1076, 0.7252, 0.4199], ["Cl", "4e", 0.2552, 0.5495, 0.7993], ["Cl", "4e", 0.2824, 0.1997, 0.2695], ["Cl", "4e", 0.4207, 0.0376, 0.7671], ["Cl", "4e", 0.4224, 0.7457, 0.3287]], "relaxed_in": "r²SCAN+rVV10", "starting_structure": "a measured one from the Crystallography Open Database"}, "values": {"sites": {"S": {"Vzz_1e21_V_per_m2": -14.8, "asymmetry": 0.08, "isotope": "33S", "quadrupole_coupling_size_MHz": 24.9, "highest_NQR_line_MHz": 12.5}, "I": {"Vzz_1e21_V_per_m2": -176, "asymmetry": 0.03, "isotope": "127I", "quadrupole_coupling_size_MHz": 2933, "highest_NQR_line_MHz": 880}, "Cl1": {"Vzz_1e21_V_per_m2": 40.0, "asymmetry": 0.05, "Vzz_axis": "towards a neighbouring S", "isotope": "35Cl", "quadrupole_coupling_size_MHz": 79.1, "highest_NQR_line_MHz": 39.6}, "Cl2": {"Vzz_1e21_V_per_m2": 15.2, "asymmetry": 0.14, "Vzz_axis": "towards a neighbouring I", "isotope": "35Cl", "quadrupole_coupling_size_MHz": 30.1, "highest_NQR_line_MHz": 15.1}, "Cl3": {"Vzz_1e21_V_per_m2": 21.0, "asymmetry": 0.34, "Vzz_axis": "towards a neighbouring I", "isotope": "35Cl", "quadrupole_coupling_size_MHz": 41.4, "highest_NQR_line_MHz": 21.1}, "Cl4": {"Vzz_1e21_V_per_m2": 40.5, "asymmetry": 0.05, "Vzz_axis": "towards a neighbouring S", "isotope": "35Cl", "quadrupole_coupling_size_MHz": 79.9, "highest_NQR_line_MHz": 40.0}, "Cl5": {"Vzz_1e21_V_per_m2": 39.9, "asymmetry": 0.03, "Vzz_axis": "towards a neighbouring S", "isotope": "35Cl", "quadrupole_coupling_size_MHz": 78.8, "highest_NQR_line_MHz": 39.4}, "Cl6": {"Vzz_1e21_V_per_m2": 26.3, "asymmetry": 0.17, "Vzz_axis": "towards a neighbouring I", "isotope": "35Cl", "quadrupole_coupling_size_MHz": 51.9, "highest_NQR_line_MHz": 26.1}, "Cl7": {"Vzz_1e21_V_per_m2": 27.5, "asymmetry": 0.23, "Vzz_axis": "towards a neighbouring I", "isotope": "35Cl", "quadrupole_coupling_size_MHz": 54.3, "highest_NQR_line_MHz": 27.4}}}, "ground_state": {"method": "r²SCAN+rVV10", "program": "dft", "energy_above_hull_meV_per_atom": 0, "magnetic_order": "none"}, "notes_on_the_results": {"notes": ["By Löwdin's projections, Cl1's p orbital along the axis of Vzz holds 1.23 electrons, and the two across it 1.92 each on average; Cl4's p orbital along the axis of Vzz holds 1.21 electrons, and the two across it 1.91 each on average; Cl5's p orbital along the axis of Vzz holds 1.22 electrons, and the two across it 1.91 each on average. These counts move charge from anions to cations, so they compare only between sites with like neighbours, and to about 0.03 electron. In our tests such counts followed large changes of a gradient, but not always those of about 10%."]}, "run_times": {"this_property": ["r²SCAN+rVV10 single point with electric field gradients (36 atoms, 40 k-points): 34 s on 16 vCPUs (Intel Xeon).", "r²SCAN+rVV10 single point (36 atoms, 40 k-points): 73 s on 16 vCPUs (Intel Xeon).", "Together these used 29 vCPU-minutes."]}}